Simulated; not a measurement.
{"formula": "TlV2O6", "space_group": "C2/m", "property": "optical response and colour of a metal", "method": {"name": "r²SCAN", "program": "dft", "known_error": "In our tests on 21 metals, its reflectance near 633 nm missed the measured one by 4 percentage points in the median, but by 19 to 28 in copper, TiN and AuAl₂, and in an earlier test by 38 in VN."}, "notes": ["The spectrum is that of independent particles, without local fields or spin–orbit coupling. The free electrons' damping isn't calculated, but taken as 0.1 eV. The transitions between bands are smeared by 0.1 eV, and their lifetimes, which would smooth peaks and dips, are left out.", "A reflectance is a flat surface's at normal incidence, and the colour is that of its mirror reflection in daylight. They and ε are means over polarisations. The film is free-standing and has that mean ε, and the sunlight is AM1.5G. The sphere is far smaller than the wavelength, and a value for a range is a mean over photon energy. The dip is the lowest clear local minimum from 390 to 750 nm, and its place is only rough.", "Correlation, which makes the electrons of a narrow d band heavier, is left out, so the real plasma energies are probably lower.", "The lowest plasmon is taken as the first energy at which ε₁ rises through zero with an ε₂ under 2, or under 5 if that zero is sharp. The strongest peak of energy loss can lie far higher."], "structure": {"cell": {"a": 10.064, "b": 3.634, "c": 7.338, "beta": 103.6}, "sites": [["Tl", "2a", 0, 0, 0], ["V", "4i", 0.2301, 0, 0.6617], ["O", "4i", 0.0814, 0, 0.7109], ["O", "4i", 0.2473, 0, 0.397], ["O", "4i", 0.3528, 0, 0.868]], "relaxed_in": "r²SCAN", "starting_structure": "a calculated one from the Alexandria database"}, "values": {"unscreened_plasma_energy_of_free_electrons_eV": 1.05, "least_unscreened_plasma_energy_over_polarisations_eV": 0.44, "polarisation_of_plasmon_and_onset": "in the direction in which the crystal conducts best", "lowest_plasmon_eV": 0.53, "interband_onset_eV": 1.13, "width_of_clear_window_above_plasmon_eV": 0.6, "reflectance_percent": {"450 nm": 21, "550 nm": 20, "633 nm": 14, "650 nm": 14}, "permittivity_at_633_nm": {"ε1": 5.1, "ε2": 0.73}, "dip_in_reflectance": {"wavelength_nm": 660, "reflectance_percent": 14}, "interband_ε2": {"0.5 eV": 0.0, "0.75 eV": 0.0, "1 eV": 0.21, "1.25 eV": 5.6, "1.5 eV": 8.3, "2 eV": 0.7, "3 eV": 2.4, "5 eV": 4.3}, "colour_CIELAB": {"L*": 51, "a*": -8, "b*": -3, "C*": 8}, "sunlight_absorbed_by_an_opaque_piece_percent": 75, "daylight_through_a_10_nm_film_percent": 79, "width_of_hyperbolic_range_eV": 0.25, "absorption_of_a_small_sphere_in_water_um2_per_um3": {"400 to 700 nm": 6.0, "700 to 1350 nm": 7.7}, "mean_interband_ε2_from_800_to_2500_nm": 3.0}, "ground_state": {"method": "r²SCAN", "program": "dft", "energy_above_hull_meV_per_atom": 72, "magnetic_order": "none"}, "notes_on_the_results": {"notes": ["The free electrons' plasma energy is 1.05 eV (1.6 along b, 0.7 at 3° from c and 0.4 nearly perpendicular to the bc plane). The plasmon is given for light polarised in the direction in which the crystal conducts best. With the transitions between bands, the lowest plasmon lies at 0.53 eV, where that polarisation's ε₁ rises through zero and ε₂, with the free electrons' part, is 1.6.", "Up to 8 eV, the mean ε₂ of the transitions between bands has local peaks of 11 at 1.4 eV, 3.7 at 2.6 eV, 5.5 at 4.1 eV and 6.9 at 5.9 eV. For light polarised in the direction in which the crystal conducts best, the ε₂ of the transitions between bands first reaches 1 at 1.13 eV. It stays under 1 from the plasmon up to 1.13 eV, which is a clear window of 0.60 eV.", "At 633 nm, by axis, ε is 1.7 + 0.14i along b, 5.6 + 1.9i at 51° from a and 8.1 + 0.14i at 38° from c. Depending on the polarisation, the reflectance runs from 2 to 23%, a contrast of 21 points.", "Between 0.5 and 5 eV, a small sphere of it in water absorbs with its most prominent peak at 1.72 eV, where its cross-section for each volume is 76 μm² per μm³ and ε is −3.3 + 0.74i for the polarisation that absorbs most. The sphere's plasmon needs ε₁ near −3.5 and a small ε₂.", "From 1.58 eV to 1.83 eV the crystal is hyperbolic: ε₁ is negative for one polarisation and positive for another, and in both larger in size than ε₂. The loss matters least at 1.76 eV, where ε is −1.9 + 0.33i along b and 7.2 + 0.04i at 35° from c. Its lower end is set by the negative ε₁, and just beyond it ε is −9.3 + 9.7i along b. Its upper end is set by the negative ε₁, and just beyond it ε is 0.04 + 0.10i along b."]}, "run_times": {"this_property": ["r²SCAN single point with independent-particle optics (9 atoms, 480 k-points, 240-point k-mesh for the optics, 89 bands, k·p interpolation between the k-points): 47 s on 4 vCPUs (Intel Xeon)."]}}